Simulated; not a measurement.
{"formula": "Y2Ni2Si3", "space_group": "Cmcm", "property": "plasma frequency and Fermi velocity", "method": {"name": "r²SCAN", "program": "The DFT code and BoltzTraP2 26.3.1", "known_error": "In our tests on 28 metals, its plasma frequencies missed the measured ones by 13% in the median and were mostly too high, most of all in the magnets Fe and FeSn, at 1.7 and 2.6 times the measured."}, "notes": ["BoltzTraP2 interpolated the bands from 1110 irreducible k-points. The sums over the Fermi surface are at 300 K, without spin–orbit coupling. The plasma frequency is Drude's, unscreened. All electrons are taken to have one mean free path λ, which isn't calculated. Correlations that make electrons heavier are left out."], "values": {"plasma_frequency_eV": 2.27, "rms_fermi_velocity_1e5_m_per_s": 2.64, "resistivity_times_mean_free_path_1e-16_ohm_m2": 30.0, "lowest_plasma_frequency_eV": 1.82, "highest_plasma_frequency_eV": 2.77, "resistivity_times_mean_free_path_along_best_axis_1e-16_ohm_m2": 22.2, "resistivity_times_mean_free_path_along_worst_axis_1e-16_ohm_m2": 38.5}, "structure": {"cell": {"a": 4.073, "b": 17.201, "c": 6.574}, "sites": [["Y", "4c", 0, 0.0529, 0.25], ["Y", "4c", 0, 0.8417, 0.25], ["Ni", "8f", 0, 0.3046, 0.5545], ["Si", "4c", 0, 0.2239, 0.25], ["Si", "8f", 0, 0.4359, 0.0668]], "relaxed_in": "r²SCAN", "starting_structure": "a calculated one from the Alexandria database"}, "ground_state": {"method": "r²SCAN", "program": "dft", "energy_above_hull_meV_per_atom": 77, "magnetic_order": "none"}, "notes_on_the_results": {"notes": ["The plasma frequency is 2.77 eV along a, 2.10 along b and 1.82 along c, with a root mean square of 2.27. On their own k-mesh, these sums have 0.46 states per eV and atom at the Fermi level.", "The resistivity times λ is 22.2 × 10⁻¹⁶ Ω m² along a, 34.4 along b and 38.5 along c, with a harmonic mean of 30.0."]}, "run_times": {"this_property": ["r²SCAN single point with band energies, 7 runs (14 atoms, 200 k-points): from 11 s (bands at 80 k-points) to 34 s (bands at 1,110 k-points) on 16 vCPUs (AMD EPYC), summing to 2.3 min.", "BoltzTraP2, band interpolation and Boltzmann transport, 4 runs (14 atoms, 6 bands): from 3 s (80 irreducible k-points) to 7 s (1,110 irreducible k-points) on 4 vCPUs (AMD EPYC), summing to 18 s.", "Together these used 38 vCPU-minutes."]}}